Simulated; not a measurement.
{"step": "CH3N(CH2)CCHN(CH2)CH2* → CH3N(CH)CCHN(CH2)CH2* + H*", "face": "δ-Ni₂Si(100)", "about": "Part of a network of reactions for the thermal atomic layer deposition of Ni2Si on itself. The slab was cut from the crystal at rev-vdW-DF2's lattice (a = 5.016, b = 3.715, c = 7.040 Å), and is 6.9 Å thick, with its lowest 44% of atoms held and Ni outermost. In rev-vdW-DF2 it had the lowest surface energy, by only 1 to 3%, of 57 endings of 9 low-index faces that aren't polar, each in its smallest cell, at chemical potentials midway between those of the film's equilibria with its two neighbouring solids. In rev-vdW-DF2's tests of this slab with Cl, CO and an adatom, a finer k-mesh than the energies' moved an energy of adsorption by up to 0.007 eV (0.5%), a wider cell (where the site was the same) by 0.009 eV (0.7%), and more held layers by 0.07 eV (5.0%), where the percentages are of those energies' mean size. The film is taken to be this form of the crystal, though it may grow in another, or be amorphous.", "method": "Plane-wave PAW DFT in our DFT code. rev-vdW-DF2 made the structures and vibrations, from starts that learned potentials proposed, and r²SCAN+rVV10, optB88-vdW and RPBE are single points on those structures. optB88-vdW is close kin to rev-vdW-DF2, so their agreement shows little, and RPBE has no dispersion, so it binds large fragments too weakly. A star marks what is adsorbed. Each fragment is alone in its cell on a clean face, where a film that grows is crowded and rough. Energies are electronic, with no zero-point energy unless they say so. The slab is Ni48Si24, with its lowest 32 atoms held, in a cell of 1.05 nm² by 25 Å, with a dipole correction. Its k-mesh is 2×2 shifted for structures and 3×3 for energies, which are extrapolated from a Gaussian smearing of 0.2 eV. Each energy had a search for lower electronic states. rev-vdW-DF2's also tested for a magnet, and the other methods have spin only where it found one. Wavenumbers are with the slab held still, so by the reduced mass the stretch of a bond to one of its atoms is too low, by up to about half where that atom is much the lighter. Reactants and products are each at their lowest found, and apart, from runs that aren't among those timed here. Atoms count as bonded within 1.22 times the sum of their covalent radii plus 0.1 Å, and hollows of different stacking aren't told apart.", "search": "The learned potential PET-MAD began 18 scans and 40 guesses with the bonds half made, and refined the lowest, which it also tried at 24 other places. Another learned potential climbed from 32 copies of the lowest tops. DFT tried 3 of the lowest paths, and a lower one may exist. Moves between sites and conformers are taken to be faster than the step. One calculator jumped between all these structures, which is the likely cause of any warning on its trajectory's energy.", "known_errors": ["Against 15 barriers of small molecules on Ru, Rh, Ir and NiAl, derived from measurements (three are those of functionals that match molecular beams, one of them RPBE), the mean absolute error was 0.41 eV (46% of the mean size) in rev-vdW-DF2, 0.50 (55%) in r²SCAN+rVV10, 0.35 (39%) in optB88-vdW and 0.16 (18%) in RPBE. On average rev-vdW-DF2 put the 7 from the gas 0.56 eV (77%) too low, the 5 splittings on the surface 0.29 eV (31%) too low and the 3 recombinations 0.28 eV (22%) too high. In rev-vdW-DF2, 29 differences between them of over 0.2 eV (0.87 on average) were 58% off, and 86% had the right sign. So rev-vdW-DF2 missed our pass mark (0.2 eV and 25%, with differences under 50% off and 85% right in sign). RPBE met it. Trends between faces are barely tested. No measured case had a halogen, a precursor or a large ligand, or was on Mo or a silicide.", "A random 162 steps were searched again on PET-MAD alone, about three times as hard and from another seed. In rev-vdW-DF2 its top was over 0.1 eV lower (about 14% of a typical barrier) in 24, and that much higher in 11. Only 10 of the lower ones were converged saddles that lead to the products, and those were at most 0.5 eV lower.", "As a test of the program alone, VASP made r²SCAN+rVV10 single points on the same structures for 1099 steps of smaller fragments without spin. Its barriers differed from our DFT code's by a mean 0.004 eV (0.6% of their mean size), and by at most 0.03."], "outcome": "The top is a saddle that was converged on DFT's forces, with a negative curvature along its mode. DFT relaxations from its two sides gave the structures before and after it. Those could stop at 0.05 eV/Å, so either may be a shelf and no true minimum.", "top_above_the_reactants_eV": {"rev-vdW-DF2": 0.51, "r²SCAN+rVV10": 0.51, "optB88-vdW": 0.62, "RPBE": 0.56, "range": "0.11 eV, 20% of their mean size (0.11 eV without RPBE)"}, "reaction_energy_eV": {"rev-vdW-DF2": 0.2, "r²SCAN+rVV10": 0.18, "optB88-vdW": 0.31, "RPBE": 0.13, "range": "0.18 eV, 88% of their mean size (0.13 eV without RPBE)", "signs": "agree"}, "rates": {"about": "By transition-state theory, at kT/h over the highest in free energy of the top and the two sides, with no tunnelling, diffusion or count of equivalent paths. Where two fragments meet, a constant is per site, and is to be multiplied by both coverages. The adsorbate's atoms vibrate harmonically on a rigid slab, with imaginary modes and those under 50 cm⁻¹ raised to that, which understates the entropy of what is loosely bound.", "°C": [200, 300, 400], "forward": {"rev-vdW-DF2_zero_point_change_to_the_top_eV": -0.14, "rev-vdW-DF2_prefactor_over_the_top_at_300_°C_per_s": "3.1e+12", "log10_rate_constant_per_s": {"rev-vdW-DF2": [8.5, 9.2, 9.7], "r²SCAN+rVV10": [8.4, 9.2, 9.7], "optB88-vdW": [7.3, 8.3, 8.9], "RPBE": [7.9, 8.8, 9.4], "range": [1.2, 0.9, 0.8], "range_without_RPBE": [1.2, 0.9, 0.8]}}, "backward": {"rev-vdW-DF2_zero_point_change_to_the_top_eV": 0.01, "rev-vdW-DF2_prefactor_over_the_top_at_300_°C_per_s": "5.1e+12", "log10_rate_constant_per_s": {"rev-vdW-DF2": [9.3, 9.9, 10.3], "r²SCAN+rVV10": [9.1, 9.8, 10.2], "optB88-vdW": [9.4, 10.0, 10.4], "RPBE": [8.0, 8.9, 9.5], "range": [1.4, 1.1, 0.9], "range_without_RPBE": [0.3, 0.2, 0.2]}}}, "in_rev-vdW-DF2": {"apart": {"CH3N(CH2)CCHN(CH2)CH2*": "C to 1 Ni (×4); C to 2 Ni", "CH3N(CH)CCHN(CH2)CH2*": "C to 2 Ni (×2); C to 1 Ni (×3)", "H*": "H to 2 Ni"}, "along_the_path": {"before": {"eV_against_the_top_on_the_structures_mesh": -0.38, "parting_C1–H2_Å": 1.17, "bonded": "C to 2 Ni (×2); H to 1 Ni; C to 1 Ni (×3)"}, "top": {"eV_against_the_top_on_the_structures_mesh": 0.0, "parting_C1–H2_Å": 1.77, "bonded": "C to 2 Ni (×2); H to 1 Ni; C to 1 Ni (×3)"}, "after": {"eV_against_the_top_on_the_structures_mesh": -0.17, "parting_C1–H2_Å": 2.81, "bonded": "C to 2 Ni (×2); H to 1 Ni and 1 Si; C to 1 Ni (×3)"}}, "at_the_top": {"bonds_to_the_slab_Å": {"C1–Ni(s)": [1.94, 2.1], "H2–Ni(s)": [1.5], "C9–Ni(s)": [1.93, 2.11], "C10–Ni(s)": [2.2], "C13–Ni(s)": [2.01], "C16–Ni(s)": [2.03]}, "own_bonds_Å": {"C1–N4": 1.4, "N4–C5": 1.47, "N4–C9": 1.4, "C9–C10": 1.44, "C10–N12": 1.39, "N12–C13": 1.42, "N12–C16": 1.43}, "bader_charge_e": -0.67, "bader_charges_e": {"C1": 0.15, "N4": -1.06, "C5": 0.32, "C9": 0.12, "C10": 0.3, "N12": -1.09, "C13": 0.19, "C16": 0.2}, "work_function_eV": {"clean": 4.95, "with_it": 3.86}, "d_band_centre_of_the_bonded_atoms_when_clean_eV": -1.48, "largest_move_of_a_slab_atom_Å": 0.51, "wavenumbers_cm-1": "585i 81 129 142 183 199 238 263 310 324 349 359 396 408 456 486 498 513 573 636 673 700 761 844 857 880 918 976 1029 1075 1081 1099 1124 1183 1220 1246 1328 1337 1374 1387 1405 1428 1434 1453 1875 2868 2921 2956 2997 3006 3035 3040 3043 3050", "structure_Å": "C1 0.00 0.00 1.35; H2 -1.08 -1.39 1.51; H3 0.75 -0.32 2.09; N4 -0.71 1.08 1.89; C5 -0.09 1.72 3.06; H6 0.52 0.99 3.60; H7 -0.87 2.10 3.73; H8 0.56 2.56 2.75; C9 -1.83 1.69 1.31; C10 -2.10 3.05 1.67; H11 -1.32 3.69 2.11; N12 -3.35 3.65 1.79; C13 -4.57 2.94 1.67; H14 -5.36 3.45 2.25; H15 -4.47 1.88 1.94; C16 -3.44 5.06 1.56; H17 -2.47 5.53 1.79; H18 -4.26 5.50 2.15; Ni(s) 1.18 0.30 -0.36; Ni(s) -0.55 -1.38 0.11; Ni(s) -1.45 2.84 -0.42; Ni(s) -3.01 0.94 -0.02; Ni(s) -5.68 3.41 0.05; Ni(s) -4.01 5.39 -0.35"}}, "run_times": ["a search for a fragment's poses with the learned potential PET-MAD (90 atoms): 701 s on 16 vCPUs (AMD EPYC).", "a search for a step's saddles with the learned potential PET-MAD (90 atoms): 727 s on 16 vCPUs (AMD EPYC).", "rev-vdW-DF2 search for a saddle and its ends in our DFT code, with the learned potential PET-MAD choosing the steps, 2 runs (90 atoms): 311 to 533 s each on 16 vCPUs (AMD EPYC).", "rev-vdW-DF2 relaxation of a slab in our DFT code (72 atoms): 23 s on 16 vCPUs (AMD EPYC).", "rev-vdW-DF2 single point on a slab in our DFT code, with a search for lower electronic states, 3 runs (72 to 90 atoms): 17 to 376 s each on 16 vCPUs (AMD EPYC).", "r²SCAN+rVV10 single point on a slab in our DFT code, with a search for lower electronic states, 2 runs (72 to 90 atoms): 100 to 142 s each on 16 vCPUs (AMD EPYC).", "optB88-vdW single point on a slab in our DFT code, with a search for lower electronic states, 2 runs (72 to 90 atoms): 37 to 67 s each on 16 vCPUs (AMD EPYC).", "RPBE single point on a slab in our DFT code, with a search for lower electronic states, 2 runs (72 to 90 atoms): 30 to 135 s each on 16 vCPUs (AMD EPYC, Intel Xeon).", "searches for saddles and their ends with a learned potential, and not DFT (90 atoms): 7 s on one shared H100.", "rev-vdW-DF2 force constants of an adsorbate by finite differences in our DFT code, 3 runs (90 atoms): 485 to 1,128 s each on 16 vCPUs (AMD EPYC)."]}